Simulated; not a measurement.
{"reaction": "Co(MeCp)(C4H6) → Co(C4H6) + MeCp", "what": "Loss of MeCp from (butadiene)(methylcyclopentadienyl)cobalt as a radical, in the gas", "ligands": {"MeCp": "methylcyclopentadienyl", "C4H6": "butadiene"}, "about": "Each species is calculated as one uncharged molecule in vacuum, in its lowest form found, whatever its form in a real solid, liquid or vapour. Molecules are chosen to fill series, and some have never been made.", "series": ["Loss of MeCp from M(MeCp)(C4H6) as a radical, in the gas", "Loss of X from Co(C4H6)X as a radical, in the gas", "Loss of MeCp from Co(MeCp)Z (Z neutral) as a radical, in the gas"], "method": {"program": "The DFT code, in Gaussian basis sets, with all electrons and scalar relativity (X2C).", "structures": "Shapes, conformers and spins were searched with the learned potential OrbMol-v2. The lowest few of each spin were then relaxed in PBE0-D3(BJ), which also gave the harmonic vibrations. That used x2c-TZVPPall on C and H, and the energies' basis on other atoms.", "energies": "Single points on those structures, each with a search for lower electronic states, in x2c-TZVPPall (quadruple zeta from K on) with added diffuse functions, and with no counterpoise correction. Open shells are unrestricted, and so is a singlet where that lowers it. Each species has the spin that is lowest in ωB97M-V, which is the main method. ωB97M(2) is a double hybrid. Its second-order term can fail badly for a partly filled d shell, above all in the first row.", "CCSD(T)": "On restricted Hartree–Fock orbitals, in x2c-TZVPPall, plus MP2's change on going to x2c-QZVPPall with added diffuse functions. Hf to Hg instead have cc-pwCVTZ-PP and cc-pwCVQZ-PP, with core potentials. The valence is correlated, with any shells just under it, and the rest is frozen. It isn't extrapolated to a complete basis.", "thermal_terms": "An ideal gas at 1 bar, of rigid rotors with PBE0-D3(BJ)'s unscaled harmonic vibrations. The entropy of modes under about 100 cm⁻¹ is damped by Grimme's formula. Only one conformer counts, so entropies and free energies of floppy molecules are rough. All the methods share these terms, and the spin–orbit shift.", "charges_and_bond_orders": "Intrinsic charges and spin populations come from the DFT code's own form of intrinsic atomic orbitals, and bond orders are Wiberg–Mayer indices in similar orbitals.", "spin_orbit_coupling": "Only degenerate radicals' first-order lowering is counted, from their PBE0 orbitals, or for a free atom from the DFT code's built-in PBE atom."}, "check_against_measurements": "This reaction counts as unchecked, as the check had too few cases like it. On 30 measured transition metals' bond enthalpies (nearly all to F, Cl or methyl, and none of them to Zr or Hf), ωB97M-V is off by a mean of 18 kJ/mol (4.8%), and passes the marks that were set beforehand.", "check_of_the_search": "Of 139 random reactions that were searched again, with 2.5 times the effort and other random starts, 0 of 263 species and 2 of 32 saddles came out over 4 kJ/mol lower. The largest fall in a barrier was 41 kJ/mol (13%). The reaction enthalpies moved by a mean of 0.1 kJ/mol (0.04%). That leaves out 1 whose repeat hadn't ended.", "doubts": ["Some of these results are doubtful; see the notes after them."], "products_less_reactants": {"enthalpy_at_298_K_kJ_per_mol": {"ωB97M-V": 376.5, "PBE0-D3(BJ)": 355.9, "r²SCAN-D4": 408.1, "ωB97M(2)": 596.9, "CCSD(T)": 473.8}, "agreement": "The 5 values agree on its sign. They span 241 kJ/mol, or 64% of ωB97M-V's.", "its_parts_kJ_per_mol": {"ωB97M-V electronic energy": 394.0, "spin–orbit shift": 0.0, "PBE0-D3(BJ) zero-point energy": -22.1, "heating to 298 K": 4.6}, "PBE0-D3(BJ)_entropy_at_298_K_J_per_mol_K": 226, "ωB97M-V_Gibbs_energy_at_1_bar_kJ_per_mol": {"298 K": 309, "500 K": 263, "700 K": 217}, "D3(BJ)_dispersion's_part_of_PBE0's_value_kJ_per_mol": 20.5}, "the_broken_bond_in_PBE0-D3(BJ)": {"ligand": "MeCp", "binds": "by 5 of its 5 possible donor atoms", "distances_Å": {"Co–C": [2.03, 2.033, 2.052, 2.07, 2.085]}, "sum_of_those_bonds'_orders": 1.22, "ligand's_intrinsic_charge_e": -0.4, "ligand's_Bader_charge_e": -0.29, "electronic_energy_to_part_the_unrelaxed_fragments_kJ_per_mol": 444, "their_relaxation_afterwards_kJ_per_mol": {"the rest": -53, "the ligand": -16}}, "ceilings_on_the_rate": {"method": "A rough ceiling, as no path was searched: the equilibrium constant, times the rate at which the two products would rejoin if every collision of hard spheres 5 Å across did so, and at most kT/h. A barrier to rejoining, a change of spin or the need to line up makes the real rate lower, perhaps by powers of ten. It's the forward rate alone, in the high-pressure limit, so a small molecule at a reactor's pressure can be far slower, and a surface far faster. The rates aren't checked against measurements, and an error of 10 kJ/mol changes one 8-fold at 300 °C. The methods share their entropies, whose error can be tenfold too, and isn't in the spread.", "200 °C": {"log10_of_the_rate_per_s": {"ωB97M-V": -19.9, "PBE0-D3(BJ)": -17.7, "r²SCAN-D4": -23.4, "ωB97M(2)": -44.3, "CCSD(T)": -30.7}, "spread_across_methods_in_powers_of_ten": 26.6, "in_ωB97M-V": {"set_by": "the products' parting", "ΔH_kJ_per_mol": 377, "log10_of_the_prefactor_of_exp(−ΔH/RT)_per_s": 21.6}}, "300 °C": {"log10_of_the_rate_per_s": {"ωB97M-V": -12.7, "PBE0-D3(BJ)": -10.8, "r²SCAN-D4": -15.6, "ωB97M(2)": -32.8, "CCSD(T)": -21.6}, "spread_across_methods_in_powers_of_ten": 22.0, "in_ωB97M-V": {"set_by": "the products' parting", "ΔH_kJ_per_mol": 376, "log10_of_the_prefactor_of_exp(−ΔH/RT)_per_s": 21.6}}, "400 °C": {"log10_of_the_rate_per_s": {"ωB97M-V": -7.6, "PBE0-D3(BJ)": -6.0, "r²SCAN-D4": -10.1, "ωB97M(2)": -24.7, "CCSD(T)": -15.2}, "spread_across_methods_in_powers_of_ten": 18.7, "in_ωB97M-V": {"set_by": "the products' parting", "ΔH_kJ_per_mol": 375, "log10_of_the_prefactor_of_exp(−ΔH/RT)_per_s": 21.5}}}, "species": [{"species": "Co(MeCp)(C4H6)", "name": "(butadiene)(methylcyclopentadienyl)cobalt", "formula": "C10H13Co", "spin": "singlet", "spins_tried": ["singlet", "triplet"], "starts_relaxed": {"by the learned potential": 98, "by DFT, until clearly higher": 8}, "in_PBE0-D3(BJ)": {"bonds_to_the_centre": [{"ligand": "MeCp", "count": 1, "binds": "by 5 of its 5 possible donor atoms", "distances_Å": {"Co–C": [2.03, 2.033, 2.052, 2.07, 2.085]}, "sum_of_those_bonds'_orders": 1.22, "ligand's_intrinsic_charge_e": -0.4}, {"ligand": "C4H6", "count": 1, "binds": "by 4 of its 4 possible donor atoms", "distances_Å": {"Co–C": [1.958, 1.959, 2.0, 2.003]}, "sum_of_those_bonds'_orders": 1.83, "ligand's_intrinsic_charge_e": -0.47}], "angles_degrees": {"C4H6–Co–MeCp": [174]}, "centre's_charge_e": {"intrinsic": 0.87, "Bader": 0.68}, "dipole_moment_D": 1.08, "highest_filled_level_eV": -5.68, "orbital_gap_eV": 5.33, "zero_point_energy_kJ_per_mol": 528.9, "entropy_at_298_K_J_per_mol_K": 415, "strongest_harmonic_infrared_bands_[cm⁻¹,km/mol]": [[837, 39], [1053, 18], [3049, 29], [3132, 38], [3212, 28]], "atoms_Å": "Co 0.000 0.000 0.000; C -0.255 -1.772 1.070; C -1.501 -1.248 0.634; C -2.507 -1.959 -0.202; C -1.644 0.057 1.196; C -0.474 0.333 1.946; C 0.385 -0.798 1.871; H 0.145 -2.737 0.798; H -3.175 -2.552 0.429; H -3.118 -1.256 -0.767; H -2.028 -2.639 -0.908; H -2.486 0.715 1.055; H -0.257 1.256 2.461; H 1.360 -0.883 2.325; C -0.482 0.141 -1.936; C 0.854 -0.289 -1.737; C 1.657 0.526 -0.901; C 1.032 1.678 -0.362; H -0.705 1.173 -2.183; H -1.176 -0.575 -2.362; H 1.203 -1.270 -2.037; H 2.621 0.170 -0.557; H 0.441 2.338 -0.986; H 1.535 2.178 0.458"}}, {"species": "Co(C4H6)", "name": "(butadiene)cobalt", "formula": "C4H6Co", "spin": "quartet", "⟨S²⟩_in_ωB97M-V": 3.776, "spins_tried": ["doublet", "quartet"], "electronic_energies_of_other_low_spins_over_this_one_kJ_per_mol": {"broken-symmetry doublet (a mixture of spins, with ⟨S²⟩ = 1.08 in ωB97M-V)": {"ωB97M-V": 21.6, "PBE0-D3(BJ)": 42.3, "r²SCAN-D4": 35.3, "ωB97M(2)": -17.1}}, "starts_relaxed": {"by the learned potential": 82, "by DFT, until clearly higher": 3}, "in_PBE0-D3(BJ)": {"bonds_to_the_centre": [{"ligand": "C4H6", "count": 1, "binds": "by 4 of its 4 possible donor atoms", "distances_Å": {"Co–C": [2.041, 2.041, 2.134, 2.135]}, "sum_of_those_bonds'_orders": 1.58, "ligand's_intrinsic_charge_e": -0.75}], "centre's_charge_e": {"intrinsic": 0.75, "Bader": 0.57}, "centre's_intrinsic_spin_population": 2.75, "dipole_moment_D": 1.15, "highest_filled_level_eV": -4.82, "orbital_gap_eV": 3.26, "zero_point_energy_kJ_per_mol": 225.8, "entropy_at_298_K_J_per_mol_K": 321, "strongest_harmonic_infrared_bands_[cm⁻¹,km/mol]": [[691, 93], [879, 35], [1194, 20], [1254, 37], [1504, 68]], "atoms_Å": "Co 0.000 0.000 0.000; C 0.589 -1.757 -0.855; C 1.672 -1.325 -0.037; C 2.135 -0.001 0.003; C 1.570 1.055 -0.768; H 0.197 -2.751 -0.683; H 0.529 -1.439 -1.895; H 1.978 -1.971 0.780; H 2.763 0.268 0.847; H 1.881 2.065 -0.537; H 1.339 0.901 -1.821"}}, {"species": "MeCp", "name": "methylcyclopentadienyl radical", "formula": "C6H7", "smiles": "CC1=CC=C[CH]1", "spin": "doublet", "⟨S²⟩_in_ωB97M-V": 0.765}], "notes_on_the_results": {"doubts": ["ωB97M-V's reaction energy is 97 kJ/mol below CCSD(T)'s 491 (both electronic), so the main value is unsure.", "The reaction energy by ωB97M(2) lies 189 kJ/mol outside the range of ωB97M-V, PBE0-D3(BJ) and r²SCAN-D4. Either side may be wrong, as where one determinant describes a species badly.", "The methods disagree on the spin of Co(C4H6): the broken-symmetry doublet (a mixture of spins, with ⟨S²⟩ = 1.08 in ωB97M-V) is lower in ωB97M(2). Every value is for the quartet.", "CCSD(T) is unsure for Co(MeCp)(C4H6), whose T1 diagnostic is 0.044.", "CCSD(T) is unsure for Co(C4H6), whose T1 diagnostic is 0.067."]}, "run_times": ["search over shapes, conformers and spins, with the learned potential OrbMol-v2, 3 runs (11 to 24 atoms): 31 to 215 s each on 4 vCPUs (AMD EPYC, Intel Xeon).", "PBE0-D3(BJ) relaxations and vibrations, in the DFT code (24 atoms): 1,292 s on 8 vCPUs (AMD EPYC).", "single points in four functionals, with PBE0's charges and bond orders, in the DFT code (24 atoms): 662 s on 8 vCPUs (AMD EPYC).", "PBE0-D3(BJ) relaxations and vibrations, in the DFT code, 2 runs (11 to 13 atoms): 57 to 358 s each on 4 vCPUs (AMD EPYC).", "single points in four functionals, with PBE0's charges and bond orders, in the DFT code, 3 runs (11 to 13 atoms): 67 to 256 s each on 4 vCPUs (AMD EPYC).", "CCSD(T) in a triple-zeta basis, and MP2 in a quadruple-zeta one, in the DFT code (24 atoms): 51 s on one H200.", "CCSD(T) in a triple-zeta basis, and MP2 in a quadruple-zeta one, in the DFT code, 2 runs (11 to 13 atoms): 118 to 1,410 s each on 16 vCPUs (AMD EPYC).", "PBE0-D3(BJ) single points of the two unrelaxed fragments, in the DFT code (11 atoms): 10 s on 8 vCPUs (AMD EPYC)."]}